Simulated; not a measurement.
{"property": "core-level binding energies and their shifts (XPS)", "surface": "bare Si(100), with buckled dimers (p(2×2))", "species": "SiMeCl3 (trichloro(methyl)silane), after a reaction on the surface. It is split into CH3Cl2Si (bonded to the surface's Si) and Cl (bonded to the surface's Si). Within the adsorbate 1 Si–Cl bond opened.", "structure_from": "r²SCAN+rVV10 in our DFT code relaxed it, after a search with a learned potential. That search was for the whole adsorbate and met this product on the way, so other products may lie lower, and the barrier to it wasn't calculated. In that functional it lies at -2.49 eV from the clean slab and the free adsorbate.", "series": ["Core levels of the products of the adsorption of the methylchlorosilanes on bare Si(100), with buckled dimers (p(2×2)), changing the number of Cl", "Core levels of the products of the adsorption of SiMeCl3 on Si(100), changing how the surface is ended"], "slab": "The slab was cut from the bulk crystal, with 7 atomic layers and an H-capped back. The lowest 2 layers and their H are held. Here its cell has 57 Si, 19 H, C and 3 Cl in all, on 1.18 nm², which makes 0.85 of the added species per nm². The p(2×2) buckling stands in for the real face's closely related c(4×2).", "definition": "A binding energy is the energy that takes one electron out of that atom's core shell, with the other electrons relaxed and the nuclei held, as in the main line of an X-ray photoelectron spectrum (XPS). It counts from the clean face's vacuum level, with the substrate's own lines held where they are on the clean face, as spectra are aligned in practice. A measured spectrum counts from the sample's Fermi level, and so lies several eV lower, so it's the distances between the lines here, the substrate's included, that compare with one. A shift is this line less the other, so that a positive one is a higher binding energy. Its initial-state part is the change in the depth of the shell's Kohn–Sham level without a hole, and its final-state part is the rest, which is negative where the hole is better screened. Satellites, multiplets and vibrations are left out.", "method": "Plane-wave PAW DFT in VASP 6.6.1, in r²SCAN, HSE06 and PBEsol, all on that one structure, with a cutoff of 450 eV, real-space projectors, Gaussian smearing of 0.05 eV, a shifted 2×2 mesh, and the Coulomb kernel cut off across the vacuum. The PAW files are Si_GW, H, C and Cl_GW. Each energy is the difference of two self-consistent total energies, with and without the hole (ΔSCF). The hole is spherical and has no spin, and the rest of the core is frozen. The runs have no spin. The electron leaves the slab. Our own classical correction turns the thin slab, with a hole in every cell, into a thick solid with one hole. It treats the hole as a charge in a layered dielectric (after Komsa and Pasquarello, Phys. Rev. Lett. 110, 095505, 2013), whose permittivity is the slab's own answer to a field in r²SCAN. With a hole the bands' fillings are held, with few or no empty bands, so VASP's warnings of too few bands and of their order are expected. The energy is minimised until a step gains under 3 meV, or for at most 16 steps (twice, if those still gain over 30), in PBEsol from the ground state's orbitals, and then in each other functional from the last one's. That aims at the state which grows out of the ground state, though where the hole pulls an empty level down, electrons can drift into it. HSE06 took one point of that mesh, plus r²SCAN's change from there to the whole mesh. Charges are Bader's, from critic2, and count the hole's own. They're only a rough guide to a shift, since a hole makes its atom's basin swell, and the border between two atoms of one element moves easily. So a species' gain of Bader electrons overstates what the hole draws from the slab, most of all where its atom is bonded to the surface. A bond here is a distance within about 0.4 Å of the sum of two covalent radii. For H that is 0.3 Å, so a line's fragment may be named without an H that bridges to the surface.", "scale": "The calculation gives only differences, so each functional is made to match one measured line of each element, which no shift depends on: Si 2p3/2 at 107.1 eV in SiH4 gas (our estimate from the 107.3 eV that Ozaki et al., 2016 give for Si 2p, which we take for the doublet's centre); Cl 2p3/2 at 207.39 eV in HCl gas (as given by Beach, 1985); C 1s at 290.84 eV in CH4 gas (as given by Wang and Chong, 2025).", "known_errors": "Our lab check was on bare and ended faces of Si, Ge, diamond and SiC, small organic molecules on Si and Ge, and bare III–V faces. r²SCAN missed 31 measured shifts between two lines of one element in one sample by 0.12 eV on average, or 25% of their mean size (HSE06 by 0.12 eV and PBEsol by 0.14 eV), and by 0.6 at most, and had the right sign in 24 of the 25 of 0.2 eV or more. It missed 6 distances between lines of unlike elements by 0.17 eV on average, or 0.06% (HSE06 by 0.16 eV and PBEsol by 0.24 eV), and by 0.3 at most. In a change of those from one species or surface to another it missed by 0.23 eV, or 25% of the changes' mean size. That met our own marks. It had no case like this one, with such a species on this sort of substrate, so these values' errors may be larger. On the molecules by which we chose the PAW files, r²SCAN's shifts differed on average from those of all-electron PySCF, whose whole core relaxes, by 0.18 eV for Si (7%; 6 molecules; 0.11 eV in the final-state part alone), 0.09 eV for Cl (3%; 7 molecules; 0.03 eV in the final-state part alone) and 0.05 eV for C (1%; 10 molecules; 0.03 eV in the final-state part alone). In tests on a few insulators and semiconductors, a line moved by 0.03 eV on average and 0.16 at most with the holes twice as far apart, at the same coverage (21 holes, in PBEsol); by 0.03 eV on average and 0.10 at most with a thicker slab (9 holes, in PBEsol); by 0.01 eV on average and 0.08 at most with a finer k-mesh (15 holes, in PBEsol); by 0.03 eV on average and 0.13 at most with a cutoff of 600 eV and exact projectors (9 holes, in r²SCAN). No shift of a surface species from a free molecule was checked against measurements, and such a one also has the error of the face's vacuum level. The lines are for this coverage, and include the field of the species in the other cells. In three PBEsol tests outside metals, a quarter of the coverage moved a line by 0.14 to 0.37 eV, or 14 to 27% of the species' change to the vacuum level. A line also depends on its structure: bonds 0.02 Å shorter moved one molecule's Hf 4f by 0.22 eV.", "substrate": {"about": "Its own lines are of a hole on one atom near the clean slab's middle, which is only 4 Å under its outermost atoms, moved by their initial-state shifts to the mean of that element's atoms there.", "binding_energy_eV": {"Si 2p3/2": {"r²SCAN": 104.24, "HSE06": 104.29, "PBEsol": 104.34}}, "standard_deviation_of_those_atoms'_levels_in_r²SCAN_eV": {"Si": 0.17}, "electronic_permittivity_in_the_slab's_middle_in_r²SCAN": 12.5, "change_of_the_vacuum_level_from_the_clean_face's_in_r²SCAN_eV": -0.12}, "lines": [{"line": "Si 2p3/2", "atom": "Si1", "which_is": "Si in CH3Cl2Si, bonded to C and 2 Cl, and to Si of the surface", "atoms_like_it_with_itself": 1, "bond_lengths_ang": {"C": [1.85], "Cl": [2.06, 2.08], "surface Si": [2.33]}, "height_over_the_clean_face's_outermost_heavy_atom_ang": 1.8, "binding_energy_eV": {"r²SCAN": 106.64, "HSE06": 106.69, "PBEsol": 106.51}, "shifts": [{"from": "the substrate's own line", "eV": {"r²SCAN": 2.39, "HSE06": 2.4, "PBEsol": 2.17}, "initial-state_part_in_r²SCAN_eV": 1.4, "final-state_part_in_r²SCAN_eV": 0.99}, {"from": "free SiMeCl3's Si bonded to C and 3 Cl", "eV": {"r²SCAN": -2.51, "HSE06": -2.53, "PBEsol": -2.5}, "initial-state_part_in_r²SCAN_eV": -0.45, "final-state_part_in_r²SCAN_eV": -2.06}], "in_r²SCAN": {"bader_charge_without_and_with_the_hole_e": [1.95, 1.14], "species'_gain_of_bader_electrons_with_the_hole": 0.66, "correction_for_the_hole's_images_already_included_eV": 2.76}}, {"line": "Cl 2p3/2", "atom": "Cl2", "which_is": "Cl, bonded to Si of the surface", "atoms_like_it_with_itself": 1, "bond_lengths_ang": {"surface Si": [2.09]}, "height_over_the_clean_face's_outermost_heavy_atom_ang": 1.6, "binding_energy_eV": {"r²SCAN": 204.09, "HSE06": 204.03, "PBEsol": 204.02}, "shifts": [{"from": "free SiMeCl3's Cl bonded to Si", "eV": {"r²SCAN": -2.19, "HSE06": -2.25, "PBEsol": -2.24}, "initial-state_part_in_r²SCAN_eV": -0.05, "final-state_part_in_r²SCAN_eV": -2.14}], "in_r²SCAN": {"bader_charge_without_and_with_the_hole_e": [-0.77, -0.03], "species'_gain_of_bader_electrons_with_the_hole": 0.16, "correction_for_the_hole's_images_already_included_eV": 2.63}}, {"line": "C 1s", "atom": "C3", "which_is": "C in CH3Cl2Si, bonded to 3 H and Si", "atoms_like_it_with_itself": 1, "bond_lengths_ang": {"H": [1.09, 1.09, 1.09], "Si": [1.85]}, "height_over_the_clean_face's_outermost_heavy_atom_ang": 3.1, "binding_energy_eV": {"r²SCAN": 289.43, "HSE06": 289.43, "PBEsol": 289.4}, "shifts": [{"from": "free SiMeCl3's C bonded to 3 H and Si", "eV": {"r²SCAN": -1.47, "HSE06": -1.49, "PBEsol": -1.53}, "initial-state_part_in_r²SCAN_eV": 0.07, "final-state_part_in_r²SCAN_eV": -1.54}], "in_r²SCAN": {"bader_charge_without_and_with_the_hole_e": [-0.73, -1.41], "species'_gain_of_bader_electrons_with_the_hole": 0.43, "correction_for_the_hole's_images_already_included_eV": 3.05}}, {"line": "Cl 2p3/2", "atom": "Cl4", "which_is": "Cl in CH3Cl2Si, bonded to Si", "atoms_like_it_with_itself": 2, "bond_lengths_ang": {"Si": [2.06]}, "height_over_the_clean_face's_outermost_heavy_atom_ang": 2.5, "binding_energy_eV": {"r²SCAN": 204.71, "HSE06": 204.67, "PBEsol": 204.62}, "shifts": [{"from": "free SiMeCl3's Cl bonded to Si", "eV": {"r²SCAN": -1.57, "HSE06": -1.6, "PBEsol": -1.64}, "initial-state_part_in_r²SCAN_eV": 0.17, "final-state_part_in_r²SCAN_eV": -1.74}], "in_r²SCAN": {"bader_charge_without_and_with_the_hole_e": [-0.75, 0.0], "species'_gain_of_bader_electrons_with_the_hole": 0.4, "range_of_the_like_atoms'_initial-state_shifts_from_this_one_eV": [0.0, 0.05], "correction_for_the_hole's_images_already_included_eV": 2.9}}, {"line": "Si 2p3/2", "atom": "Si5", "which_is": "surface Si bonded to 3 Si, and to Cl of the species", "atoms_like_it_with_itself": 1, "bond_lengths_ang": {"Si": [2.36, 2.36, 2.41], "species Cl": [2.09]}, "height_over_the_clean_face's_outermost_heavy_atom_ang": -0.3, "binding_energy_eV": {"r²SCAN": 105.11, "HSE06": 105.18, "PBEsol": 105.13}, "shifts": [{"from": "the substrate's own line", "eV": {"r²SCAN": 0.87, "HSE06": 0.89, "PBEsol": 0.79}, "initial-state_part_in_r²SCAN_eV": 0.66, "final-state_part_in_r²SCAN_eV": 0.21}], "in_r²SCAN": {"bader_charge_without_and_with_the_hole_e": [0.54, -0.52], "correction_for_the_hole's_images_already_included_eV": 2.42}}, {"line": "Si 2p3/2", "atom": "Si6", "which_is": "surface Si bonded to 3 Si, and to Si of the species", "atoms_like_it_with_itself": 1, "bond_lengths_ang": {"Si": [2.35, 2.35, 2.41], "species Si": [2.33]}, "height_over_the_clean_face's_outermost_heavy_atom_ang": -0.3, "binding_energy_eV": {"r²SCAN": 104.41, "HSE06": 104.49, "PBEsol": 104.49}, "shifts": [{"from": "the substrate's own line", "eV": {"r²SCAN": 0.16, "HSE06": 0.2, "PBEsol": 0.15}, "initial-state_part_in_r²SCAN_eV": 0.06, "final-state_part_in_r²SCAN_eV": 0.1}], "in_r²SCAN": {"bader_charge_without_and_with_the_hole_e": [0.22, -1.47], "correction_for_the_hole's_images_already_included_eV": 2.46}}], "agreement_of_the_functionals": {"shifts_whose_sign_they_agree_on": 7, "shifts_whose_sign_they_disagree_on": 0, "their_mean_span": "0.09 eV, or 5% of the shifts' mean size"}, "clean_face's_top_atoms'_binding_energies_in_r²SCAN_eV": ["Si bonded to 3 Si, 0.0 Å deep: 103.74", "Si bonded to 4 Si, 1.5 Å deep: 104.27", "Si bonded to 3 Si, 0.7 Å deep: 104.46"], "structure": {"about": "In Å, with z along the outward normal. The atoms with lines are numbered, and the rest of the species and the slab's nearest atoms follow.", "cell_ang": [[10.872, 0.0, 0.0], [0.0, 10.872, 0.0], [0.0, 0.0, 24.0]], "atoms": ["Si1 0.00 0.00 0.00", "Cl2 2.95 -2.79 -0.20", "C3 1.29 0.45 1.25", "Cl4 -1.12 -1.59 0.69", "Si5 2.45 -2.27 -2.16", "Si6 0.75 -0.57 -2.13", "H 1.97 -0.39 1.40", "H 0.82 0.71 2.20", "H 1.86 1.31 0.90", "Cl -1.29 1.62 -0.21", "Si -1.06 -1.43 -3.36", "Si 1.61 1.26 -3.34", "Si 4.25 -1.24 -3.30", "Si 1.43 -4.06 -3.30", "Si 0.24 -2.75 -4.84", "Si 2.93 -0.04 -4.83", "Si -3.20 3.40 -2.55"]}, "run_times": ["the ground state of a slab in VASP, in PBEsol and then r²SCAN, with its answer to a field (80 atoms): 592 s on 16 vCPUs (AMD EPYC).", "the ground state of a slab in VASP, in PBEsol and then r²SCAN and then HSE06 (80 atoms): 350 s on 16 vCPUs (AMD EPYC).", "a core hole of a slab in VASP, in PBEsol and then r²SCAN, 6 runs (80 atoms): 209 to 311 s each on 16 vCPUs (AMD EPYC, Intel Xeon).", "a core hole of a slab in VASP, in PBEsol and then r²SCAN and then HSE06, 6 runs (80 atoms): 247 to 361 s each on 16 vCPUs (AMD EPYC, Intel Xeon)."]}